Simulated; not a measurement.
{"formula": "Tm3Ni6Al2", "space_group": "Im-3m", "property": "Bader charges", "method": {"name": "r²SCAN, with Bader's analysis of the density", "program": "our DFT code", "known_error": "In our tests on ten compounds of lanthanides with 4f in the core, our DFT code's charge on the lanthanide was 0.03 to 0.08 e higher than VASP's, and no other element's differed by more."}, "notes": ["A Bader charge is not an oxidation state: in a salt it's usually smaller, and in an alloy it also counts how the atoms share the space.", "Our own script averages the atoms' charges, and gives any maximum of the density on a bond between two like atoms of a non-metal or metalloid to those atoms.", "Electrons between the atoms, as in an electride, count as an atom's unless the density has a maximum there.", "The remaining notes are on the crystal's structure and ground state.", "Tm is calculated as trivalent, with its 4f electrons held in the core, so their moment and levels are left out. Its PAW file is pslibrary's, regenerated with an added f projector that was set by agreement with VASP."], "values": {"mean_charges_e": {"Tm": 1.34, "Ni": -1.08, "Al": 1.23}, "mean_basin_volumes_Å3": {"Tm": 17.0, "Ni": 16.2, "Al": 10.5}}, "structure": {"cell": {"a": 8.774}, "sites": [["Tm", "12e", 0.2943, 0, 0], ["Ni", "24h", 0, 0.3347, 0.3347], ["Al", "8c", 0.25, 0.25, 0.25]], "relaxed_in": "r²SCAN", "starting_structure": "a calculated one from the Materials Project"}, "ground_state": {"method": "r²SCAN", "program": "our DFT code", "energy_above_hull_meV_per_atom": 0, "magnetic_order_without_4f_moments": "none"}, "run_times": {"this_property": ["Our DFT code, r²SCAN single point with Bader charges (22 atoms, 7×7×7 k-mesh): 75 s on 4 vCPUs (AMD EPYC)."]}}